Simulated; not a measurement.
{"formula": "Al2SiTe", "space_group": "I-42d", "property": "point defect", "of": {"defect": "Ce on Al's site"}, "method": {"name": "HSE06 supercell at one k-point, with the atoms held where r²SCAN+rVV10 left them after a search in PBEsol, and corrected for its size", "program": "VASP 6.6.1, with our DFT code for the band gap and the permittivities, and pydefect 0.10.1 for the correction", "known_error": "Levels of a 4f shell weren't checked against measurement, but in r²SCAN Eu's lay 1.1 and 2.9 eV nearer the valence band, in two crystals, than an empirical model of spectra puts them."}, "notes": ["Charges from +2 to −3 were calculated, in a supercell of 48 atoms whose images lie 11.1 Å apart. There, at one mean-value k-point, away from Γ, VASP relaxed 29 defect structures with PBEsol, and then, with r²SCAN+rVV10, the best at each charge that the defect held. A relaxation stops, often at its first step in the second functional, once it is predicted to gain under 4 meV more in the first or 8 meV in the second, and that gain is counted. One that runs out of steps may have up to 50 meV left. The size correction (after Kumagai and Oba) uses a static permittivity of 11.5 to 12.1 by axis.", "Each charge's spin was chosen at a k-point that splits degenerate levels, and in PBEsol unless another came close there, so a higher one may be the true one. Only the nearest neighbours are listed, so longer bonds may be left out.", "The remaining notes are on the crystal's structure and ground state.", "The gap in r²SCAN+rVV10 is typically 20 to 30% too narrow, by our tests.", "With spin–orbit coupling a gap in r²SCAN+rVV10 is usually too narrow, so it needn't be nearer the real one than the gap without."], "caution": "Some of these results are doubtful; see the notes after them.", "structure": {"cell": {"a": 5.941, "c": 11.883}, "sites": [["Al", "8d", 0.2047, 0.25, 0.125], ["Si", "4a", 0, 0, 0], ["Te", "4b", 0, 0, 0.5]], "relaxed_in": "r²SCAN+rVV10", "starting_structure": "a calculated one from the Alexandria database"}, "values": {"host_band_gap_eV": 1.58, "stable_charges": [2, 1, 0], "transition_levels": [{"charges": "+2/+1", "above_valence_band_eV": 0.26, "below_conduction_band_eV": 1.32}, {"charges": "+1/0", "above_valence_band_eV": 0.46, "below_conduction_band_eV": 1.12}]}, "ground_state": {"method": "r²SCAN+rVV10", "program": "our DFT code", "energy_above_hull_meV_per_atom": 41, "magnetic_order": "none"}, "notes_on_the_results": {"notes": ["VASP then ran HSE06 on five of the defect's structures and on the perfect cell, with the atoms held. Those are the states that were stable in r²SCAN or might become so, with any other spin that lay lowest in PBEsol but that neither of the two could hold, and the hybrid hasn't tested any other charge. The valence-band top is the perfect cell's highest level, moved by r²SCAN's step from its k-point to the true top, and the gap of 1.6 eV is HSE06's by our DFT code. These values leave out spin–orbit coupling, which narrows the ground state's gap by 0.12 eV.", "As the Fermi level rises through the gap, the defect's charge goes from +2 to +1, then 0. (+2/+1) lies 0.26 eV above the valence-band top and 1.32 eV below the conduction-band bottom. (+1/0) lies 0.46 eV above the valence-band top and 1.12 eV below the conduction-band bottom. No negative state was found to be stable in the gap (though the crossing (0/−1) lies only 0.21 eV inside the conduction band).", "Counting from the valence-band top, the study from r²SCAN+rVV10's energies, in the same gap, has (+2/+1) at 0.22 eV; (+1/0) at 0.56 eV.", "At a charge of +1, with two unpaired electrons and 77% of the atoms' spin on one Ce, it has 2 Si at 2.79 to 2.82 Å and 2 Te at 3.06 to 3.39 Å, where Al had 2 Si at 2.43 Å and 2 Te at 2.74 Å, and lies 0.9 Å off the site. At a charge of 0, with one unpaired electron and 98% of the atoms' spin on one Ce, it has 2 Si at 2.78 Å, 1 Te at 3.04 Å and 1 Al at 3.24 Å, where Al had 2 Si at 2.43 Å and 2 Te at 2.74 Å (of which 1 Te is now 3.67 Å away), and lies 1.3 Å off the site. At a charge of +2, with one unpaired electron and 95% of the atoms' spin on one Ce, it has 2 Si at 2.70 Å and 2 Te at 3.23 Å, where Al had 2 Si at 2.43 Å and 2 Te at 2.74 Å, and lies 0.8 Å off the site.", "Where Ce has a partly filled d or f shell, its levels are less sure, since its structures and spins come from semilocal functionals, and a hybrid too can misplace such a shell. Spin–orbit coupling is left out, though it is strong in the f shell of Ce. That near the valence-band top, and at so high a charge, (+2/+1) may not lie in the gap at all, given the error of the correction for the cell's size.", "In r²SCAN another spin lay about as low at a charge of +1. The hybrid may not have been run with that spin, so such a charge may be more stable than it seems here.", "The charge +1 is stable by only 0.10 eV, which is within this method's error, so it may not be stable at all."]}, "run_times": {"this_property": ["Our DFT code, r²SCAN single point, 2 runs (8 atoms): 4 s (75 k-points) and 9 s (200 k-points) on 4 vCPUs.", "Our DFT code, r²SCAN single point with band energies, 3 runs (8 atoms, 75 k-points): from 5 s (bands at 6 k-points) to 8 s (bands at 22 k-points) on 4 vCPUs, summing to 20 s.", "Our DFT code, HSE06 single point with band energies (8 atoms, 75 k-points, bands at 3 k-points): 58 s on 16 vCPUs (AMD EPYC).", "Our DFT code, r²SCAN single point with band energies (8 atoms, 5×5×5 k-mesh, bands at 4 k-points): 7 s on 4 vCPUs (AMD EPYC).", "Our DFT code, r²SCAN DFPT Γ-point phonons, permittivity and Born charges with their ground state (8 atoms, 147 k-points, 8×8×8 k-mesh for the density and further k-points of its own for the field's response): 28 s on 16 vCPUs (AMD EPYC).", "pydefect, finite-size charge corrections, 38 runs: 1 to 3 s each on 4 vCPUs, summing to 92 s.", "Its runs, timed or not, include those on the perfect crystal, and the semilocal search for the defect's structures."]}}